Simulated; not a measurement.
{"material": "amorphous SiO₂/largely crystalline HfO₂ with an oxide layer of Ta, at 10.9×10¹⁴ cations/cm²", "family": "thinner and thicker dipole layers between amorphous silica and largely crystalline hafnia", "design": {"dopant": "Ta", "codopant": null, "share": 50, "cations": 12}, "added_cations_1e14_per_cm2": {"Ta": 10.88}, "method": "Learned potentials made this structure. NEP89 quenched the two films, and PET-MAD relaxed them, and then, with every mass set to 25 u, melted the middle of the stack at 5000 K, held it at 3200 K for 4.5 ps, cooled it to 1400 K in 9 ps and then to 100 K, and relaxed it. r²SCAN at 500 eV (PAW, Γ point, dipole correction) then relaxed it for up to 12 steps, towards 0.12 eV/Å. Atoms tagged 0 stayed where the potentials put them, and those tagged 2 moved as one body. The undoped stacks' and crystalline oxides' values were calculated beforehand in the DFT code, with the same PAW files. A threshold shift is the vacuum step of a blank, which is the same stack with a layer of HfO₂, less this stack's. The blank's layer has as many cations as this one. What HSE06 adds to the blank is taken from a blank with eight. No cell was tested for whether bonds still join the silica to the hafnia.", "check_against_measurements": "At this dose the method failed its check. With La, Al and Y, mean shifts from the blank were 0.37 V off, where predicting no shift gives 0.29, though the three came out in the measured order. From the stack with no layer, which wasn't the check's zero, they were 0.20 V off. The measured values were interpolated or scaled from other doses, and the other elements and quantities are unchecked at this one. Measured with Ta alone, in other stacks: about +0.1 V from a cap of unknown dose (Sato et al., VLSI Symposium 2008).", "limits": "There is no silicon channel, gate metal or fixed charge, and the layer was put at the interface by hand. The potentials have no explicit long-range electrostatics. PET-MAD's energies favour large dipoles more than r²SCAN's do, so it probably exaggerates differences between layers. The slab's free faces can set its gap. The melt's height is fixed by an assumed volume for each oxide, which the added thickness mostly repeats.", "note": "This is one small glass. Its step scatters from glass to glass by 0.6 to 1.2 V, depending on the layer, so only the mean of many is a prediction. A state's shares are as the DFT code divides it among the atoms, and another division would give other shares.", "zero_of_the_shifts": "The blank only adds HfO₂ to HfO₂, which should shift nothing, yet its vacuum step lies 0.41 ± 0.05 V from that of the stack with no layer, for an unknown cause. So the zero of these shifts is unsure by about that much, and those from the blank were mostly more negative than the measured ones. This layer's mean shift is negative from the blank and positive from the stack with no layer, so the calculation doesn't show which way it moves a threshold.", "threshold_shift_of_all_cells_V": {"mean": -0.365, "standard_error": 0.061, "cells": 128, "mean_from_the_stack_with_no_layer": 0.045}, "r2SCAN": {"vacuum_step_hafnia_less_silica_eV": -2.517, "slab_gap_eV": 2.241, "highest_filled_state_shares": {"O": 0.95, "Si": 0.05, "Hf": 0.0, "Ta": 0.0}, "lowest_empty_state_shares": {"O": 0.33, "Si": 0.0, "Hf": 0.01, "Ta": 0.66}, "threshold_shift_V": 0.685, "largest_force_left_eV_per_angstrom": 0.643, "dopants": {"Ta": {"effective_coordination_number": 5.04, "oxygen_bond_angstrom": 1.937, "share_of_its_oxygens_on_Si": 0.13, "share_of_its_oxygens_on_Hf": 0.41}}, "Si_O_Si_bridges": 46, "oxygens_on_one_Si": 5, "O_O_bonds": 0}, "structure_from_the_learned_potentials": {"cell_angstrom": [10.5, 10.5, 32.0], "elements": "O Si O Si O O O Si Si Si Si O O O O O O O Si O O O O O O O O Si Si O O O Si Si Si Si O O O O O Si O Si Si O O Si O O O Si Si Si O O Si O O O O O O O O O O Si Si O O Si O O O Hf Hf O O O O Hf Hf O O Hf O O O Hf Hf O Hf O O O O O O Hf Hf Hf O Hf Hf O O O O O O O O O Hf Hf Hf O O O O Hf Hf O O O Hf O O Hf O Hf Hf O Hf O O O O Hf O O O O O O O O O Ta Ta Ta O O O O Ta Ta O O O O O Ta O O Ta O Ta O O Ta O O O Ta Ta O Ta O O O O O O O", "tags": "000111001000100001110011001000101100001100001110000111111100111110111110122111221122221221111121112222111211111111122221222222111121212122122222111111111111111111111111111111111111111111", "positions_angstrom": [[5.39, 8.342, 6.089], [2.246, 3.444, 6.172], [2.34, 6.485, 8.157], [2.427, 8.948, 11.702], [9.083, 5.25, 10.91], [5.89, 6.977, 12.635], [1.194, 2.421, 5.455], [0.856, 8.887, 6.671], [7.814, 4.419, 10.37], [4.861, 2.137, 6.787], [2.404, 6.354, 6.528], [0.125, 1.775, 7.78], [9.563, 9.537, 10.69], [1.341, 10.381, 6.234], [5.27, 7.155, 8.404], [6.27, 3.005, 6.799], [5.158, 4.375, 8.647], [3.143, 3.618, 10.231], [1.755, 1.36, 11.452], [8.39, 4.569, 15.677], [3.773, 2.955, 5.88], [7.704, 4.504, 8.683], [5.824, 9.528, 13.11], [4.048, 5.208, 11.707], [3.962, 6.274, 6.159], [1.108, 8.76, 8.268], [2.473, 8.079, 10.343], [6.443, 4.4, 7.652], [5.823, 9.786, 6.702], [7.312, 9.922, 6.113], [5.21, 8.578, 10.672], [1.628, 7.661, 5.933], [5.437, 5.421, 12.455], [6.922, 1.796, 10.939], [0.986, 2.712, 8.76], [5.941, 8.342, 9.26], [6.418, 5.698, 6.66], [5.719, 9.681, 8.331], [2.73, 0.034, 11.49], [0.956, 8.799, 12.364], [4.353, 1.982, 8.338], [0.433, 1.247, 6.276], [5.031, 0.62, 6.229], [8.786, 10.09, 6.666], [10.242, 9.854, 12.119], [6.608, 4.806, 11.454], [3.568, 8.345, 12.682], [1.553, 7.498, 9.17], [9.752, 8.802, 6.403], [9.444, 0.815, 5.814], [1.853, 4.984, 5.837], [2.676, 4.215, 11.86], [0.12, 5.197, 10.379], [3.541, 4.96, 14.719], [0.348, 0.854, 12.143], [2.34, 2.602, 12.282], [5.124, 8.318, 12.254], [5.482, 2.376, 10.542], [0.121, 3.906, 9.407], [8.699, 10.322, 8.282], [7.539, 8.311, 9.551], [8.082, 2.823, 10.551], [5.08, 5.01, 14.049], [0.289, 6.658, 9.694], [1.442, 1.661, 9.9], [2.088, 3.343, 7.771], [1.299, 5.013, 11.434], [8.3, 9.755, 9.726], [4.46, 3.141, 9.486], [7.708, 0.196, 15.103], [6.957, 1.713, 12.59], [5.295, 6.881, 6.802], [8.885, 7.468, 22.79], [7.836, 0.468, 26.541], [7.508, 9.218, 24.728], [4.74, 5.677, 22.379], [5.1, 4.496, 19.221], [0.974, 7.365, 22.825], [10.277, 0.473, 26.49], [4.98, 9.224, 24.531], [0.531, 5.296, 16.609], [2.036, 3.835, 21.146], [1.146, 3.968, 25.016], [2.585, 3.967, 26.543], [5.027, 7.473, 26.49], [8.982, 5.718, 26.116], [8.897, 3.929, 22.745], [7.836, 3.968, 26.545], [2.259, 2.218, 24.728], [9.888, 2.117, 22.446], [7.558, 7.366, 21.259], [8.487, 5.566, 17.983], [7.411, 4.08, 21.308], [6.118, 5.811, 20.856], [2.586, 0.467, 26.542], [0.849, 0.391, 22.864], [2.17, 8.836, 16.649], [0.73, 2.108, 20.972], [7.508, 2.22, 24.729], [3.731, 5.718, 26.117], [3.732, 9.217, 26.116], [6.396, 3.97, 25.018], [9.426, 8.381, 20.546], [10.043, 5.67, 22.463], [10.255, 9.03, 22.377], [2.258, 9.218, 24.728], [5.693, 4.296, 17.14], [6.109, 7.422, 22.875], [8.902, 0.154, 22.264], [0.862, 3.913, 22.849], [8.231, 2.234, 21.078], [3.261, 2.183, 20.908], [6.156, 4.074, 22.966], [0.939, 5.646, 20.938], [4.646, 2.321, 22.427], [1.145, 0.468, 25.017], [8.982, 2.219, 26.118], [10.277, 3.974, 26.487], [10.231, 2.225, 24.532], [7.56, 7.823, 19.093], [7.837, 7.468, 26.542], [1.146, 7.468, 25.014], [8.982, 9.218, 26.117], [2.586, 7.467, 26.541], [10.23, 9.227, 24.531], [10.23, 5.727, 24.531], [4.896, 9.304, 22.344], [2.355, 7.009, 18.727], [1.368, 9.084, 20.951], [2.165, 7.206, 20.811], [2.258, 5.717, 24.728], [2.15, 0.489, 21.198], [6.396, 7.468, 25.017], [5.475, 3.302, 20.846], [6.395, 0.468, 25.016], [3.711, 7.523, 22.055], [7.509, 5.717, 24.73], [10.277, 7.473, 26.487], [3.538, 5.306, 20.521], [3.731, 2.217, 26.118], [4.981, 2.224, 24.534], [5.026, 3.972, 26.489], [5.027, 0.47, 26.488], [4.98, 5.727, 24.533], [5.206, 6.496, 18.403], [9.414, 2.979, 17.84], [5.078, 1.528, 14.808], [2.515, 4.69, 13.55], [3.734, 0.731, 16.896], [6.38, 0.593, 13.924], [8.933, 6.24, 16.34], [4.444, 0.397, 18.874], [9.183, 9.667, 13.322], [1.585, 3.833, 19.0], [10.362, 7.483, 17.656], [3.58, 3.667, 15.76], [9.391, 8.996, 18.679], [1.74, 7.037, 17.025], [3.578, 0.4, 22.682], [1.362, 2.065, 16.696], [7.101, 3.899, 19.191], [0.308, 10.398, 15.689], [2.995, 6.17, 15.79], [6.288, 7.787, 17.766], [0.315, 10.125, 18.287], [7.166, 7.078, 16.224], [4.849, 2.529, 16.529], [7.28, 0.311, 10.435], [7.643, 3.741, 17.367], [5.301, 9.416, 17.944], [6.58, 9.195, 21.141], [1.765, 0.205, 17.13], [5.961, 0.986, 19.805], [3.999, 9.838, 20.444], [8.426, 9.217, 17.016], [0.633, 3.58, 17.5], [9.291, 9.494, 15.239], [3.502, 4.028, 22.715], [7.441, 0.473, 20.936], [4.427, 2.521, 18.429], [8.416, 10.493, 19.426], [6.779, 2.14, 16.756], [2.438, 0.497, 18.968], [9.701, 7.645, 15.143], [8.654, 5.66, 20.95], [6.133, 0.678, 22.665]]}, "structure_after_r2SCAN": {"cell_angstrom": [10.5, 10.5, 32.0], "elements": "O Si O Si O O O Si Si Si Si O O O O O O O Si O O O O O O O O Si Si O O O Si Si Si Si O O O O O Si O Si Si O O Si O O O Si Si Si O O Si O O O O O O O O O O Si Si O O Si O O O Hf Hf O O O O Hf Hf O O Hf O O O Hf Hf O Hf O O O O O O Hf Hf Hf O Hf Hf O O O O O O O O O Hf Hf Hf O O O O Hf Hf O O O Hf O O Hf O Hf Hf O Hf O O O O Hf O O O O O O O O O Ta Ta Ta O O O O Ta Ta O O O O O Ta O O Ta O Ta O O Ta O O O Ta Ta O Ta O O O O O O O", "tags": "000111001000100001110011001000101100001100001110000111111100111110111110122111221122221221111121112222111211111111122221222222111121212122122222111111111111111111111111111111111111111111", "positions_angstrom": [[5.39, 8.342, 6.089], [2.246, 3.444, 6.172], [2.34, 6.485, 8.157], [2.451, 8.939, 11.702], [9.127, 5.207, 10.944], [5.861, 6.895, 12.716], [1.194, 2.421, 5.455], [0.856, 8.887, 6.671], [7.881, 4.385, 10.333], [4.861, 2.137, 6.787], [2.404, 6.354, 6.528], [0.125, 1.775, 7.78], [9.598, 9.53, 10.644], [1.341, 10.381, 6.234], [5.27, 7.155, 8.404], [6.27, 3.005, 6.799], [5.158, 4.375, 8.647], [3.209, 3.608, 10.248], [1.815, 1.344, 11.407], [8.849, 4.288, 15.248], [3.773, 2.955, 5.88], [7.704, 4.504, 8.683], [5.978, 9.464, 12.973], [4.061, 5.248, 11.713], [3.962, 6.274, 6.159], [1.108, 8.76, 8.268], [2.472, 8.055, 10.36], [6.443, 4.4, 7.652], [5.823, 9.786, 6.702], [7.312, 9.922, 6.113], [5.204, 8.482, 10.674], [1.628, 7.661, 5.933], [5.506, 5.336, 12.374], [6.979, 1.768, 10.979], [0.986, 2.712, 8.76], [5.941, 8.342, 9.26], [6.418, 5.698, 6.66], [5.719, 9.681, 8.331], [2.759, 0.006, 11.442], [0.967, 8.844, 12.377], [4.353, 1.982, 8.338], [0.433, 1.247, 6.276], [5.031, 0.62, 6.229], [8.786, 10.09, 6.666], [10.275, 9.905, 12.045], [6.649, 4.813, 11.347], [3.598, 8.365, 12.704], [1.553, 7.498, 9.17], [9.752, 8.802, 6.403], [9.444, 0.815, 5.814], [1.853, 4.984, 5.837], [2.746, 4.161, 11.845], [0.164, 5.17, 10.415], [3.859, 4.597, 14.632], [0.386, 0.89, 12.082], [2.431, 2.541, 12.259], [5.147, 8.248, 12.253], [5.54, 2.369, 10.57], [0.121, 3.906, 9.407], [8.699, 10.322, 8.282], [7.539, 8.302, 9.557], [8.13, 2.792, 10.542], [5.332, 4.63, 13.879], [0.325, 6.637, 9.744], [1.498, 1.666, 9.871], [2.088, 3.343, 7.771], [1.328, 4.939, 11.493], [8.302, 9.744, 9.71], [4.515, 3.119, 9.492], [7.677, -0.58, 15.223], [7.143, 1.616, 12.616], [5.295, 6.881, 6.802], [9.547, 6.655, 22.477], [8.504, -0.391, 26.23], [8.176, 8.359, 24.417], [5.421, 4.711, 22.028], [5.726, 4.084, 18.907], [1.621, 6.538, 22.518], [10.945, -0.386, 26.179], [5.647, 8.366, 24.221], [1.218, 4.744, 16.396], [2.665, 3.006, 20.818], [1.814, 3.109, 24.706], [3.253, 3.108, 26.232], [5.694, 6.614, 26.179], [9.65, 4.86, 25.806], [9.53, 3.137, 22.384], [8.504, 3.109, 26.234], [2.927, 1.359, 24.418], [10.526, 1.342, 22.157], [8.163, 6.606, 20.967], [8.63, 5.132, 17.561], [8.056, 3.297, 20.872], [6.762, 5.153, 20.451], [3.254, -0.392, 26.232], [1.467, -0.429, 22.595], [2.55, 8.328, 16.36], [1.389, 1.294, 20.702], [8.176, 1.361, 24.418], [4.398, 4.859, 25.807], [4.399, 8.358, 25.806], [7.064, 3.111, 24.707], [10.018, 7.66, 20.238], [10.654, 4.85, 22.16], [10.874, 8.23, 22.105], [2.926, 8.359, 24.417], [6.121, 3.849, 16.874], [6.785, 6.554, 22.569], [9.527, -0.636, 21.972], [1.499, 3.061, 22.542], [8.863, 1.444, 20.776], [3.942, 1.307, 20.464], [6.875, 3.189, 22.634], [1.556, 4.8, 20.672], [5.385, 1.433, 22.009], [1.813, -0.39, 24.706], [9.65, 1.36, 25.807], [10.945, 3.115, 26.176], [10.899, 1.366, 24.222], [8.037, 7.203, 18.879], [8.505, 6.609, 26.231], [1.814, 6.61, 24.704], [9.649, 8.359, 25.806], [3.254, 6.608, 26.23], [10.898, 8.369, 24.22], [10.897, 4.868, 24.22], [5.465, 8.442, 22.06], [2.697, 6.462, 18.533], [1.967, 8.29, 20.722], [2.768, 6.398, 20.616], [2.926, 4.858, 24.417], [2.759, -0.348, 20.972], [7.063, 6.61, 24.706], [5.957, 2.93, 20.596], [7.063, -0.391, 24.705], [4.37, 6.686, 21.797], [8.177, 4.859, 24.42], [10.945, 6.614, 26.176], [4.085, 4.612, 20.195], [4.399, 1.358, 25.808], [5.649, 1.365, 24.223], [5.694, 3.114, 26.178], [5.695, -0.389, 26.178], [5.647, 4.868, 24.222], [5.646, 6.129, 18.206], [9.901, 2.585, 17.294], [5.123, 1.059, 14.602], [2.692, 4.512, 13.577], [4.158, 0.28, 16.798], [6.693, 0.354, 13.914], [9.063, 6.001, 15.93], [4.883, -0.009, 18.789], [9.167, 9.797, 13.234], [2.092, 3.06, 18.695], [10.692, 6.895, 17.18], [3.853, 3.274, 15.672], [9.844, 8.338, 18.45], [2.156, 6.492, 16.81], [4.236, -0.362, 22.426], [1.814, 1.406, 16.341], [7.665, 3.142, 18.779], [0.488, 9.851, 15.619], [3.574, 5.821, 15.708], [6.747, 7.42, 17.556], [0.749, 9.516, 18.137], [7.269, 6.623, 15.845], [5.197, 2.087, 16.26], [7.286, 0.286, 10.43], [8.13, 3.321, 16.899], [5.906, 9.117, 17.873], [7.137, 8.424, 20.889], [2.181, -0.394, 16.938], [6.34, 0.479, 20.101], [4.544, 9.102, 20.206], [8.747, 8.404, 16.817], [1.226, 3.004, 17.115], [9.445, 9.101, 15.021], [4.128, 3.104, 22.362], [7.995, -0.3, 20.765], [5.144, 1.96, 18.212], [8.759, 9.783, 19.1], [7.162, 1.902, 15.908], [2.92, -0.257, 18.766], [9.774, 7.29, 14.623], [9.267, 4.892, 20.618], [6.84, -0.163, 22.511]]}, "run_times": ["melt and quench of 2 cells with the learned potential PET-MAD, 64 runs (186 atoms): 2,757 to 5,511 s each on 4 vCPUs (AMD EPYC, Intel Xeon).", "r²SCAN relaxation, 128 runs (186 atoms): 140 to 1,916 s each on 16 vCPUs (AMD EPYC, Intel Xeon).", "HSE06 single point, 4 runs (186 atoms): 699 to 1,373 s each on 16 vCPUs (AMD EPYC, Intel Xeon)."]}